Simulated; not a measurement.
{"formula": "Y2RuB10", "space_group": "Pbam", "property": "orbital make-up of the electronic states", "method": {"name": "r²SCAN, with Löwdin's projections of the states", "program": "our DFT code", "known_error": "In our tests on 61 crystals, our DFT code and VASP agreed within 0.05 eV on a centre and 1 point on a share nine times in ten, but another choice of orbitals often changes a share by 10 to 60% of itself, and typically moves a centre by 0.1 eV, or by 0.3 for an early metal's d and 0.7 for a metal's p."}, "notes": ["Our DFT code projects the states on free atoms' orbitals, made orthogonal by Löwdin's method, and our own script averages over energy, so counts and shares are approximate.", "A shell's centre is the mean energy of the middle 80% of its filled states, over all its element's atoms, and its marks are the means around their 10% and 90% points. Its count includes its share of the bonds, so a formally empty shell has one too.", "Energies are from the Fermi level, and states are counted down to −12 eV, or −17 for Y 4d and B 2p. A shell may have gaps between its marks, so its centre is a mean and needn't be a level. Weight in a distant band can pull a mark far out, and the centre too.", "Densities of states are of both spins, and are converged to about 5%, except beside narrow peaks and in dips. Those at the Fermi level are averaged over about 0.1 eV, so beside a steep edge they take in its tail.", "The rest of the states lies in shells that aren't named, such as most elements' outer s, or in no orbital, as between the atoms. Most metals' empty p shells aren't projected on, so their neighbours' counts and shares take in part of that weight.", "The d shell of Y is wide enough to take in part of the neighbours' states, so its weight in the filled states and at the Fermi level can be too high."], "values": {"filled_shells": {"Y 4d": {"electrons_per_atom": 1.6, "centre_eV": -3.96, "lower_mark_eV": -9.3, "upper_mark_eV": -1.0}, "Ru 4d": {"electrons_per_atom": 7.1, "centre_eV": -2.78, "lower_mark_eV": -6.1, "upper_mark_eV": -1.1}, "B 2p": {"electrons_per_atom": 2.5, "centre_eV": -4.95, "lower_mark_eV": -10.7, "upper_mark_eV": -1.5}}, "states_at_the_fermi_level_per_eV_per_atom": 0.094, "mean_states_per_eV_per_atom_in_ranges_from_the_fermi_level": {"−1.5 to 0 eV": 0.25, "−0.3 to 0 eV": 0.089, "0 to 0.3 eV": 0.11, "0 to 1.5 eV": 0.14}, "shares_at_the_fermi_level_percent": {"B 2p": 44, "Y 4d": 29, "Ru 4d": 23, "the rest": 4}, "states_at_the_fermi_level_per_eV_per_atom_of_its_element": {"Y 4d": 0.18, "Ru 4d": 0.28, "B 2p": 0.053}}, "structure": {"cell": {"a": 5.696, "b": 11.304, "c": 4.164}, "sites": [["Y", "4g", 0.2247, 0.3708, 0], ["Ru", "2b", 0, 0, 0.5], ["B", "4h", 0.0573, 0.1923, 0.5], ["B", "4h", 0.1204, 0.5415, 0.5], ["B", "4h", 0.1347, 0.6976, 0.5], ["B", "8i", 0.2229, 0.1186, 0.2003]], "relaxed_in": "r²SCAN", "starting_structure": "a calculated one from the Alexandria database"}, "ground_state": {"method": "r²SCAN", "program": "our DFT code", "energy_above_hull_meV_per_atom": 28, "magnetic_order": "none"}, "notes_on_the_results": {"notes": ["Within 1.5 eV of the Fermi level the density of states, per eV and atom and averaged over about 0.1 eV, is highest (0.70) at the lower end of that range. Within 1.5 eV of the Fermi level it is lowest (0.080) at −0.50 eV."]}, "run_times": {"this_property": ["Our DFT code, r²SCAN single point with density of states (26 atoms, 216 k-points, 1,152-point k-mesh for the density of states): 50 s on 16 vCPUs (Intel Xeon)."]}}